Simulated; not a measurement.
{"formula": "Na2Ni2FeO6", "space_group": "C2/m", "property": "effective masses", "method": {"name": "r²SCAN+U without spin–orbit coupling or phonons, as the bare bands' conductivity masses, averaged over each edge's carriers at 300 K", "program": "The DFT code and BoltzTraP2 26.3.1"}, "notes": ["A carrier's mass is the harmonic mean over directions.", "The distance to the next band is the least at one k-point, among the states within 0.1 eV of the edge.", "The moments are held in their order, which a real crystal may have lost at 300 K. Another order, even of nearly the same energy, can halve or double a heavy mass.", "Values are capped at 50 mₑ. A heavier mass is only rough, and the interpolation's noise can make it far too light.", "These masses can depend strongly on the U, and with the same U two codes differed by a quarter in one of our tests. Real carriers in such a crystal may hop as small polarons, which are left out.", "The remaining notes are on the crystal's structure and ground state.", "In our tests on oxides, the gap in r²SCAN with a U missed measured ones by 0.5 eV on average, and was about as often too wide as too narrow.", "r²SCAN+U can choose the wrong magnetic order, or give one to a crystal that really has none."], "caution": "Some of these results are doubtful; see the notes after them.", "values": {"electron_mass_mₑ": 14, "electron_masses_by_direction_mₑ": {"along b": 8.3, "at 6° from a": 12, "at 6° from the normal to the ab plane": "over 50"}, "electron_density_of_states_mass_mₑ": 13, "effective_density_of_conduction_states_at_300_K_per_cm3": 1.2e+21, "distance_to_the_next_conduction_band_of_its_spin_eV": 0.05, "hole_mass_mₑ": 12, "hole_masses_by_direction_mₑ": {"along a": 4.4, "along b": 35, "normal to the ab plane": "over 50"}, "hole_density_of_states_mass_mₑ": 12, "effective_density_of_valence_states_at_300_K_per_cm3": 1.1e+21, "distance_to_the_next_valence_band_of_its_spin_eV": 0.28}, "structure": {"cell": {"a": 5.288, "b": 8.338, "c": 5.751, "beta": 110.55}, "sites": [["Na", "4g", 0, 0.175, 0], ["Ni", "4h", 0, 0.3352, 0.5], ["Fe", "2c", 0, 0, 0.5], ["O", "4i", 0.2802, 0, 0.3089], ["O", "8j", 0.2093, 0.1656, 0.6896]], "relaxed_in": "r²SCAN+U (U = 2.4 eV on Ni and 2.5 eV on Fe)", "starting_structure": "a calculated one from the Open Quantum Materials Database"}, "ground_state": {"method": "r²SCAN+U", "program": "dft", "energy_above_hull_meV_per_atom": 28, "magnetic_order": "antiferromagnetic", "kind_of_order_is_decided_in_this_method": false}, "notes_on_the_results": {"notes": ["Electrons: 8.32 mₑ along b, 12.2 at 6° from a and 65 at 6° from the normal to the ab plane, with a harmonic mean of 13.8. Their density-of-states mass, with all bands and valleys, is 13.5 mₑ. At the edge's own wavevector, the next band of its spin lies 0.12 eV higher. Among the states within 0.1 eV of the edge, that vertical distance falls to about 0.05 eV.", "Holes: 4.44 mₑ along a, 35.1 along b and 860 normal to the ab plane, with a harmonic mean of 11.8. Their density-of-states mass, with all bands and valleys, is 12.3 mₑ. At the edge's own wavevector, the next band of its spin lies 0.34 eV lower. Among the states within 0.1 eV of the edge, that vertical distance falls to about 0.28 eV.", "The gap of these bands, 0.99 eV, is well under HSE06's, 2.26, but HSE06 can overstate the gaps of such compounds, so either may be the nearer.", "The magnetic cell is twice as large as the crystal's primitive cell. That folds the bands, so the next band can be the same one, brought from another wavevector.", "The remaining notes are on the crystal's structure and ground state.", "The magnetic order is undecided, since the lowest states are too close to rank with confidence.", "The gap depends on the order: in r²SCAN+U and on the same k-points, another state, with a net moment of 2.0 μB per formula unit, has a gap that is 0.12 eV narrower."], "on_the_method": {"known_error": "We have no test on magnets or on bands as narrow as its electrons' and holes', whose masses depend strongly on the functional and the U, and whose real carriers often hop as small polarons."}}, "run_times": {"this_property": ["r²SCAN+U single point with band energies, 5 runs (22 atoms, 192 k-points, spin-polarised): from 28 s (bands at 1 k-point) to 1.9 min (bands at 320 k-points) on 16 vCPUs (Intel Xeon), summing to 5.7 min.", "BoltzTraP2, band interpolation and Boltzmann transport (22 atoms, 12 bands, 321 irreducible k-points): 8 s on 4 vCPUs (AMD EPYC).", "Together these used 91 vCPU-minutes."]}}